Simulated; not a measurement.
{"formula": "BaPd3Bi", "space_group": "Imma", "property": "plasma frequency and Fermi velocity", "method": {"name": "r²SCAN+rVV10", "program": "The DFT code and BoltzTraP2 26.3.1", "known_error": "In our tests on 28 metals, its plasma frequencies missed the measured ones by 13% in the median and were mostly too high, most of all in the magnets Fe and FeSn, at 1.7 and 2.6 times the measured."}, "notes": ["BoltzTraP2 interpolated the bands from 2702 irreducible k-points. The sums over the Fermi surface are at 300 K, without spin–orbit coupling. The plasma frequency is Drude's, unscreened. All electrons are taken to have one mean free path λ, which isn't calculated. Correlations that make electrons heavier are left out."], "caution": "The crystal's structure or ground state is in some doubt; see the notes after the results.", "structure": {"cell": {"a": 5.678, "b": 9.527, "c": 9.061}, "sites": [["Ba", "4e", 0, 0.25, 0.4624], ["Pd", "4e", 0, 0.25, 0.8425], ["Pd", "8g", 0.25, 0.5178, 0.25], ["Bi", "4a", 0, 0, 0]], "relaxed_in": "r²SCAN+rVV10", "starting_structure": "a calculated one from the Alexandria database"}, "values": {"plasma_frequency_eV": 2.97, "rms_fermi_velocity_1e5_m_per_s": 4.0, "resistivity_times_mean_free_path_1e-16_ohm_m2": 24.9, "lowest_plasma_frequency_eV": 2.7, "highest_plasma_frequency_eV": 3.14, "resistivity_times_mean_free_path_along_best_axis_1e-16_ohm_m2": 23.8, "resistivity_times_mean_free_path_along_worst_axis_1e-16_ohm_m2": 26.9}, "ground_state": {"method": "r²SCAN+rVV10", "program": "dft", "energy_above_hull_meV_per_atom": 61, "magnetic_order": "none"}, "notes_on_the_results": {"notes": ["The plasma frequency is 3.14 eV along a, 3.06 along c and 2.70 along b, with a root mean square of 2.97. On their own k-mesh, these sums have 0.52 states per eV and atom at the Fermi level.", "The resistivity times λ is 23.8 × 10⁻¹⁶ Ω m² along c, 24.3 along a and 26.9 along b, with a harmonic mean of 24.9.", "The remaining notes are on the crystal's structure and ground state.", "Another structure of this formula, one built by analogy with a form of BaPd₃P, in space group I4_1md, lies 60 meV per atom below the crystal."]}, "run_times": {"this_property": ["r²SCAN+rVV10 single point with band energies, 11 runs (10 atoms, 180 k-points): from 16 s (bands at 59 k-points) to 75 s (bands at 991 k-points) on 16 vCPUs, summing to 6.8 min.", "BoltzTraP2, band interpolation and Boltzmann transport, 5 runs (10 atoms): from 3 s (4 bands, 59 irreducible k-points) to 43 s (5 bands, 2,702 irreducible k-points) on 4 vCPUs (AMD EPYC), summing to 62 s.", "Together these used 1.9 vCPU-hours."]}}